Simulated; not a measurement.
{"formula": "CaFeV(P2O7)2", "space_group": "P1", "property": "Bader charges", "method": {"name": "r²SCAN+U (U = 2.5 eV on Fe and 1 eV on V), with Bader's analysis of the density", "program": "our DFT code", "known_error": "In our tests on over 100 crystals, our DFT code's and VASP's mean charges of an element differed by 0.01 e in the median, and by about 0.3 e at most, in perchlorates, where our DFT code's match a calculation with all the electrons."}, "notes": ["Sites are numbered by element in the order of the structure's list, and are given only where an element's atoms differ by 0.05 e or more.", "A Bader charge is not an oxidation state: in a salt it's usually smaller, and in an alloy it also counts how the atoms share the space.", "Our own script averages the atoms' charges, and gives any maximum of the density on a bond between two like atoms of a non-metal or metalloid to those atoms.", "The remaining notes are on the crystal's structure and ground state.", "In our tests on oxides, the gap in r²SCAN with a U missed measured ones by 0.5 eV on average, and was about as often too wide as too narrow.", "r²SCAN+U can choose the wrong magnetic order, or give one to a crystal that really has none."], "caution": "The crystal's structure or ground state is in some doubt; see the notes after the results.", "values": {"mean_charges_e": {"Ca": 1.66, "Fe": 2.09, "V": 2.07, "P": 3.88, "O": -1.53}, "charges_of_unlike_sites_e": {"O1": -1.54, "O2": -1.53, "O3": -1.5, "O4": -1.54, "O5": -1.5, "O6": -1.49, "O7": -1.54, "O8": -1.49, "O9": -1.6, "O10": -1.53, "O11": -1.53, "O12": -1.46, "O13": -1.5, "O14": -1.61}, "mean_basin_volumes_Å3": {"Ca": 12.8, "Fe": 7.5, "V": 8.0, "P": 2.8, "O": 16.1}}, "structure": {"cell": {"a": 4.924, "b": 7.002, "c": 8.251, "alpha": 89.84, "beta": 89.7, "gamma": 73.68}, "sites": [["Ca", "1a", -0.0051, -0.0014, 0.0004], ["Fe", "1a", 0.5156, 0.1102, 0.6056], ["V", "1a", 0.094, 0.5499, 0.1203], ["P", "1a", 0.0704, 0.9443, 0.3836], ["P", "1a", 0.5534, 0.7282, 0.8765], ["P", "1a", 0.6793, 0.3434, 0.3068], ["P", "1a", 0.9249, 0.3447, 0.789], ["O", "1a", 0.0269, 0.336, 0.9653], ["O", "1a", 0.1428, 0.7835, 0.2549], ["O", "1a", 0.1566, 0.3104, 0.6658], ["O", "1a", 0.3041, 0.6691, 0.9472], ["O", "1a", 0.3299, 0.0016, 0.4351], ["O", "1a", 0.4461, 0.3614, 0.1821], ["O", "1a", 0.4381, 0.9235, 0.7871], ["O", "1a", 0.5876, 0.3324, 0.4792], ["O", "1a", 0.7213, 0.5634, 0.7537], ["O", "1a", 0.751, 0.1939, 0.7853], ["O", "1a", 0.7618, 0.7522, 0.0077], ["O", "1a", 0.8477, 0.4923, 0.2819], ["O", "1a", 0.8775, 0.9244, 0.5207], ["O", "1a", 0.892, 0.1269, 0.2634]], "relaxed_in": "r²SCAN+U (U = 2.5 eV on Fe and 1 eV on V)", "starting_structure": "a calculated one from the Alexandria database"}, "ground_state": {"method": "r²SCAN+U", "program": "our DFT code", "energy_above_hull_meV_per_atom": 34, "magnetic_order": "ferrimagnetic", "kind_of_order_is_decided_in_this_method": false}, "notes_on_the_results": {"notes": ["The basins leave out 3% of the cell, where the density is under 0.001 electrons per bohr³.", "The remaining notes are on the crystal's structure and ground state.", "Another structure of this formula, one from the Materials Project in space group P1 too but with its atoms arranged differently, lies 15 meV per atom below the crystal.", "The magnetic order is undecided, since the lowest states are too close to rank with confidence."]}, "run_times": {"this_property": ["Our DFT code, r²SCAN+U single point with Bader charges (21 atoms, 180 k-points, spin-polarised): 2.0 min on 16 vCPUs (AMD EPYC)."]}}